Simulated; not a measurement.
{"formula": "MnGaGe", "space_group": "P4/nmm", "property": "vacancy", "of": {"defect": "Ge vacancy", "ends_as": "Ga on Ge's site beside a vacancy of Ga", "charge": 0}, "method": {"name": "r²SCAN supercell, relaxed in a fixed cell", "program": "dft", "known_error": "In 25 pure metals the vacancy's energy was 0.3 eV from the measured one on average and up to 1.1 eV off; no alloy or metallic compound was checked, and of magnetic compounds only two oxides, whose O vacancies were 0.3 and 0.9 eV too high."}, "notes": ["It is in an antiferromagnetic supercell of 48 atoms that repeats every 10.0 Å.", "The remaining notes are on the crystal's structure and ground state.", "r²SCAN can give a metal moments that are too large, or that the real one lacks, and can choose the wrong order.", "r²SCAN's large moments on Mn made several metals' volumes over 5% too large in our tests."], "caution": "Some of these results are doubtful; see the notes after them.", "structure": {"origin_choice": 2, "cell": {"a": 4.055, "c": 5.904}, "sites": [["Mn", "2a", 0.75, 0.25, 0], ["Ga", "2c", 0.25, 0.25, 0.2995], ["Ge", "2c", 0.25, 0.25, 0.7227]], "relaxed_in": "r²SCAN", "starting_structure": "a calculated one from the Materials Project"}, "values": {"formation_energy_with_its_atom_put_in_its_element_eV": 0.96, "the_same_with_no_atom_moved_eV": 1.82, "element_as": "Ge (space group Fd-3m)", "change_of_net_moment_muB": 0.0}, "ground_state": {"method": "r²SCAN", "program": "dft", "energy_above_hull_meV_per_atom": 41, "magnetic_order": "antiferromagnetic"}, "notes_on_the_results": {"notes": ["Relaxing moves the nearest atoms: 5 Ga by 0.10 to 2.43 Å inwards; 4 Mn by 0.05 Å outwards. One Ga atom moves into the empty site and leaves its own, so the defect is an antisite beside a vacancy of Ga. The distances that shorten by 0.4 Å or more, to under 3.6 Å, are 4 Ga–Mn from 4.61 to 2.61 Å, 4 Ga–Ga from 3.72 to 2.77 Å and 1 Ga–Ga from 5.90 to 3.32 Å.", "A learned potential (PET-OMat) gave DFT its first guess, and found no other low minimum by pushing the atoms around this vacancy. The potential also relaxed nearby atoms of other elements into the empty site. Only its lowest result was a further starting structure for DFT, with one Ga moved in from 2.5 Å away. That led to the lowest form. A form with the site still empty could persist behind a barrier, which wasn't calculated. Such a search can miss a still lower form. Also relaxed: the same site from its first guess, 0.74 eV higher (its largest move is Ga's 0.10 Å).", "The crystal lies above a mixture that has elemental Ge, so Ge's chemical potential in it may be above the element's, which would raise the energy by as much."]}, "run_times": {"this_property": ["The learned potential PET-OMat, relaxations of a supercell with a vacancy (47 atoms, 1 defect position): 19 s on 16 vCPUs (Intel Xeon).", "r²SCAN relaxation in a fixed cell, 3 runs (3×3×3 k-mesh, spin-polarised): from 1.7 min (47 atoms, 6 steps) to 3.7 min (47 atoms, 5 steps) on 16 vCPUs, summing to 7.9 min.", "r²SCAN single point, 3 runs (spin-polarised): from 14 s (6 atoms, 216 k-points) to 3.9 min (47 atoms, 3×3×3 k-mesh) on 4 vCPUs, summing to 4.9 min.", "r²SCAN single point, 3 runs (47 atoms, spin-polarised): from 42 s (3×3×3 k-mesh) to 39 min (192 k-points) on 16 vCPUs, summing to 44 min.", "Together these used 14 vCPU-hours.", "Its runs, timed or not, include those on the perfect crystal, but not any shared ones behind its element's energy.", "Besides those, the learned potential PET-OMat, relaxations with an atom of another element moved into the empty site: 4 min on 16 vCPUs (AMD EPYC), for 64 vacancies at once."]}}